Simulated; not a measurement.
{"formula": "NaPbCrCl6", "space_group": "P-31c", "property": "refractive index and optical absorption", "method": {"name": "r²SCAN+U+rVV10 by independent particles, moved to HSE06's gap, without excitons, local fields, phonons or spin–orbit coupling", "program": "dft", "known_error": "We have no test on magnets, and in our tests on 54 other crystals with direct gaps over 1.2 eV, it missed the refractive index measured below the gap by 3% on average."}, "notes": ["In a magnet one shift for all transitions is crude, and those within an ion's own shell, which colour many such crystals, are missing. If p, d or f levels of Pb form a band edge, spin–orbit coupling mixes them, which can brighten a weak or forbidden transition, though not one that parity forbids.", "The onsets share the error of HSE06's gap. In our tests on 44 magnetic insulators of 3d metals, HSE06 missed the measured gap, mostly an edge of absorption, by 0.7 eV on average, and was usually too wide.", "Coordinates of k are in the reciprocal axes of the conventional cell.", "The remaining notes are on the crystal's structure and ground state.", "In our tests on five chlorides and bromides, the gap in r²SCAN with a U was up to 1.5 eV too narrow.", "r²SCAN+U+rVV10 can choose the wrong magnetic order, or give one to a crystal that really has none."], "caution": "The crystal's structure or ground state is in some doubt; see the notes after the results.", "values": {"refractive_index_at_long_wavelengths": 1.91, "electronic_permittivity": 3.67, "refractive_index_at_589_nm": 1.97, "refractive_index_at_589_nm_by_polarisation": {"across c": 2.0, "along c": 1.92}, "birefringence_at_long_wavelengths": 0.066, "birefringence_at_589_nm": 0.074, "abbe_number": 20, "onset_of_direct_absorption_at_1_per_μm_eV": 3.31, "onset_above_band_gap_eV": 0.06, "onset_of_direct_absorption_at_10_per_μm_eV": 4.83, "direct_absorption_at_589_nm_per_μm": 0, "efficiency_of_an_ideal_solar_cell_0.5_μm_thick_by_direct_absorption_percent": 1.5}, "structure": {"cell": {"a": 6.822, "c": 11.31}, "sites": [["Na", "2b", 0, 0, 0], ["Pb", "2c", "1/3", "2/3", 0.25], ["Cr", "2d", "2/3", "1/3", 0.25], ["Cl", "12i", 0.0572, 0.3808, 0.6274]], "relaxed_in": "r²SCAN+U+rVV10 (U = 1 eV on Cr)", "starting_structure": "a calculated one from the Alexandria database"}, "ground_state": {"method": "r²SCAN+U+rVV10", "program": "dft", "energy_above_hull_meV_per_atom": 49, "magnetic_order": "ferromagnetic", "kind_of_order_is_decided_in_this_method": false}, "notes_on_the_results": {"notes": ["Every transition is moved up by 0.97 eV, which makes the least direct gap 3.25 eV, as in HSE06. That is also its band gap.", "The transition across r²SCAN+U+rVV10's least direct gap, at a point near k = (0.4, −0.2, 0.22), is forbidden or nearly so: its Kane energy 2|p|²/m is under 0.01 eV. The first transition at that point whose mean Kane energy is 1 eV or more lies 1.88 eV higher.", "The polarisations' onsets lie close together: their spread, from where one reaches 1 per μm to where all do, is 0.03 eV.", "Up to 10 eV, the mean ε₂, smoothed by 0.1 eV, has 5 peaks, of which the lowest in energy and the most prominent are 0.62 at 3.5 eV, 3.0 at 5.2 eV, 6.9 at 6.5 eV and 4.7 at 7.6 eV.", "The remaining notes are on the crystal's structure and ground state.", "The magnetic order is undecided, since the lowest states are too close to rank with confidence.", "The gap depends on the order: in r²SCAN+U+rVV10 and on the same k-points, another state, with opposed spins and no net moment, has a gap that is 0.10 eV wider."]}, "run_times": {"this_property": ["HSE06 single point with band energies (18 atoms, 18 k-points, bands at 6 k-points, spin-polarised): 49 s on 16 vCPUs (Intel Xeon).", "r²SCAN+U+rVV10 single point with independent-particle optics (18 atoms, 144 k-points, 175 bands, k·p interpolation between the k-points, spin-polarised): 71 s on 16 vCPUs (Intel Xeon).", "r²SCAN+U+rVV10 single point with independent-particle optics (18 atoms, 144 k-points, 1 k-point for the optics, 42 empty bands, spin-polarised): 61 s on 16 vCPUs (Intel Xeon).", "Together these used 48 vCPU-minutes."]}}